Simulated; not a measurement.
{"formula": "BaRh(BO3)2", "space_group": "R-3", "property": "phonon spectrum", "method": {"name": "harmonic phonons by finite displacements in r²SCAN", "program": "The DFT code for the forces and phonopy 4.13 for the interpolation, with our own scripts for the force constants and sums", "known_error": "In our tests of r²SCAN on magnetic insulators, mostly with a U, the highest optical frequency at Γ, without any longitudinal shift, was typically 1% from the measured one and at worst 35% (17 crystals), and the entropy, which lacks the spins' part, up to 22% too low (4)."}, "notes": ["The force constants are from frozen waves at 8 distinct wavevectors, on a superlattice that is at least 9 Å across.", "Its magnetic state has less symmetry than its space group, as has any distortion that comes with it, which can split modes, and where it makes two kinds of one named point, the softer is listed.", "On a superlattice under 10 Å across the displacements may be off by 5% or more, since it has few of the long waves on which they rest.", "The sums over the modes are given whether or not the crystal survives to each temperature, and leave out anharmonicity, thermal expansion and the spins' part.", "An instability between the calculated wavevectors could be missed, as could a weak one to a uniform strain.", "The Debye temperature is that of a Debye spectrum with the same mean frequency, and can lie far from the usual one, which rests on the sound waves.", "The dispersion's lines are in the reciprocal axes of the conventional cell, and run from Γ up to the wave that doubles the primitive cell. A point with * is interpolated, which is least sure for the lowest branches, and can make a real mode imaginary. On a superlattice under 10 Å across, a low mode with * can be off by half or more, as one was in our test of HfVGe. The moments make some equivalent directions unlike. Each line is only one of those, and its indices don't say which. Without the LO–TO splitting, its longitudinal modes may be too low at ζ = 0, and any interpolated point is less sure.", "Wavevectors q are in the reciprocal axes of the conventional cell.", "The remaining notes are on the crystal's structure and ground state.", "r²SCAN can choose the wrong magnetic order, or give one to a crystal that really has none."], "caution": "Some of these results are doubtful; see the notes after them.", "structure": {"cell": {"a": 4.943, "c": 17.58}, "sites": [["Ba", "3a", 0, 0, 0], ["Rh", "3b", 0, 0, 0.5], ["B", "6c", 0, 0, 0.2264], ["O", "18f", 0.0306, 0.4253, 0.899]], "relaxed_in": "r²SCAN", "starting_structure": "a calculated one from the Alexandria database"}, "values": {"has_imaginary_modes": false, "highest_frequency_cm-1": 1279, "optical_frequencies_at_gamma_cm-1": [95, 98, 128, 151, 172, 197, 235, 246, 260, 361, 385, 408, 413, 418, 428, 582, 605, 621, 636, 739, 740, 957, 963, 1131, 1168, 1219, 1242], "frequencies_at_zone_boundary_cm-1": {"q = (1/2, 0, 1/2)": [53, 80, 88, 99, 117, 145, 180, 227, 237, 240, 253, 291, 330, 348, 367, 379, 400, 446, 586, 621, 624, 658, 724, 739, 955, 959, 1150, 1163, 1238, 1270], "q = (0, 0, 3/2)": [57, 67, 67, 68, 113, 117, 145, 162, 190, 244, 257, 268, 343, 361, 386, 423, 425, 451, 578, 609, 617, 641, 731, 765, 960, 961, 1135, 1167, 1223, 1239], "q = (0, 1/2, 1)": [62, 79, 89, 103, 118, 156, 164, 216, 227, 234, 262, 295, 343, 362, 379, 388, 394, 429, 586, 609, 617, 652, 722, 745, 959, 964, 1141, 1177, 1234, 1279]}, "dispersion_cm-1": {"(ζ, 0, 0)": {"ζ = 0": [0, 0, 0, 95, 98, 128, 151, 172, 197, 235, 246, 260, 361, 385, 408, 413, 418, 428, 582, 605, 621, 636, 739, 740, 957, 963, 1131, 1168, 1219, 1242], "ζ = 3/4*": [70, 76, 84, 100, 120, 151, 158, 189, 202, 245, 258, 269, 344, 372, 376, 395, 413, 438, 587, 604, 633, 641, 734, 748, 955, 958, 1150, 1168, 1228, 1251], "ζ = 3/2": [63, 68, 91, 106, 132, 156, 180, 206, 237, 255, 260, 298, 339, 356, 364, 384, 392, 439, 570, 615, 638, 646, 726, 740, 953, 957, 1148, 1183, 1233, 1263]}, "(ζ, ζ, 0)": {"ζ = 0": [0, 0, 0, 95, 98, 128, 151, 172, 197, 235, 246, 260, 361, 385, 408, 413, 418, 428, 582, 605, 621, 636, 739, 740, 957, 963, 1131, 1168, 1219, 1242], "ζ = 1/3*": [65, 83, 94, 109, 139, 151, 215, 220, 228, 245, 256, 261, 351, 361, 372, 390, 392, 405, 592, 609, 637, 645, 727, 735, 955, 957, 1158, 1165, 1245, 1267], "ζ = 1/2": [63, 75, 93, 99, 108, 150, 178, 227, 238, 240, 261, 285, 340, 359, 367, 372, 395, 444, 596, 608, 631, 650, 727, 740, 955, 958, 1150, 1162, 1231, 1276]}, "(0, 0, ζ)": {"ζ = 0": [0, 0, 0, 95, 98, 128, 151, 172, 197, 235, 246, 260, 361, 385, 408, 413, 418, 428, 582, 605, 621, 636, 739, 740, 957, 963, 1131, 1168, 1219, 1242], "ζ = 3/4*": [33, 38, 68, 87, 88, 129, 148, 167, 194, 241, 251, 264, 353, 372, 391, 420, 423, 443, 580, 607, 619, 639, 732, 756, 958, 962, 1133, 1168, 1221, 1241], "ζ = 3/2": [57, 67, 67, 68, 113, 117, 145, 162, 190, 244, 257, 268, 343, 361, 386, 423, 425, 451, 578, 609, 617, 641, 731, 765, 960, 961, 1135, 1167, 1223, 1239]}}, "density_of_states": {"bin_width_cm-1": 100, "percent_of_modes": [11, 14, 15, 14, 6, 3, 10, 7, 0, 7, 0, 7, 7]}, "mean_frequency_cm-1": 498, "mean_frequency_by_element_cm-1": {"Ba": 92, "Rh": 263, "B": 856, "O": 485}, "debye_temperature_of_the_mean_frequency_K": 955, "widest_gap_cm-1": 188, "branch_groups": [{"branches": 12, "range_cm-1": [0, 302], "kinetic_energy_percent": {"O": 54, "Ba": 25, "Rh": 17}}, {"branches": 6, "range_cm-1": [330, 451], "kinetic_energy_percent": {"O": 73, "B": 13, "Rh": 13}}, {"branches": 4, "range_cm-1": [568, 663], "kinetic_energy_percent": {"O": 86, "B": 10}}, {"branches": 2, "range_cm-1": [722, 765], "kinetic_energy_percent": {"B": 67, "O": 32}}, {"branches": 2, "range_cm-1": [953, 964], "kinetic_energy_percent": {"O": 97}}, {"branches": 2, "range_cm-1": [1131, 1183], "kinetic_energy_percent": {"B": 72, "O": 28}}, {"branches": 2, "range_cm-1": [1219, 1279], "kinetic_energy_percent": {"B": 72, "O": 28}}], "zero_point_energy_meV_per_atom": 92.6, "vibrational_free_energy_meV_per_atom": {"50 K": 92, "100 K": 91, "200 K": 82, "298 K": 67, "600 K": -10, "1000 K": -163}, "vibrational_entropy_J_per_K_mol_atoms": {"50 K": 1.6, "100 K": 5.0, "200 K": 11.8, "298 K": 17.5, "600 K": 30.8, "1000 K": 42.3}, "isochoric_heat_capacity_J_per_K_mol_atoms": {"50 K": 3.1, "100 K": 7.1, "200 K": 12.6, "298 K": 16.2, "600 K": 21.4, "1000 K": 23.4}, "isochoric_specific_heat_at_298_K_J_per_g_K": 0.452, "mean_on_site_force_constant_N_per_m": {"Ba": 85, "Rh": 574, "B": 554, "O": 314}, "rms_displacement_along_one_axis_at_298_K_Å": {"Ba": 0.093, "Rh": 0.064, "B": 0.078, "O": 0.099}, "rms_displacement_along_one_axis_at_0_K_Å": {"Ba": 0.039, "Rh": 0.031, "B": 0.053, "O": 0.06}, "rms_displacement_by_axis_at_298_K_Å": {"Ba": {"c": 0.085, "perpendicular to c": 0.097}, "Rh": {"c": 0.079, "perpendicular to c": 0.056}, "B": {"c": 0.088, "perpendicular to c": 0.072}, "O": {"c": 0.117, "perpendicular to c": 0.089}}}, "ground_state": {"method": "r²SCAN", "program": "dft", "energy_above_hull_meV_per_atom": 94, "magnetic_order": "antiferromagnetic"}, "notes_on_the_results": {"notes": ["With so small a gap the electrons are smeared by 0.15 eV, as a metal's are, which can put some of them across it.", "The band gap in r²SCAN is too small for Born charges, so the LO–TO splitting is left out near Γ, and the top of each band of modes may be too low. So may the highest frequency, and any gap between the bands may be too wide or not be real.", "The zone's boundary is listed only where a wave doubles the cell. The softest mode there has 65% of its kinetic energy on Ba and 33% on O, and moves the atoms mostly perpendicular to c.", "The forces are those of its calculated antiferromagnetic order at 0 K.", "The remaining notes are on the crystal's structure and ground state.", "A distortion to a lower symmetry strains the crystal by up to 2.3% and shifts atoms by up to 0.07 Å, which is averaged out in the structure that is given.", "Without a U, the gap in r²SCAN of a compound with moments on an open d shell can be several times too narrow.", "The ground state leaves out spin–orbit coupling, which is strong on Rh, and can change or remove the moments, and with them the order and any gap."]}, "run_times": {"this_property": ["r²SCAN single point, 151 runs (spin-polarised): from 34 s (20 atoms, 320 k-points) to 4.2 min (40 atoms, 160 k-points) on 16 vCPUs (Intel Xeon), summing to 5.2 h.", "phonopy, phonon spectrum and thermal properties from given force constants (10 atoms): 1 s on 4 vCPUs (AMD EPYC).", "phonopy, phonon density of states from given force constants (10 atoms): 1 s on 4 vCPUs (AMD EPYC).", "phonopy, phonon dispersion from given force constants (10 atoms): 1 s on 4 vCPUs (AMD EPYC).", "Together these used 83 vCPU-hours."]}}